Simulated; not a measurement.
{"formula": "Ag6MgBr8", "space_group": "Fm-3m", "property": "relaxed structure and formation energy", "method": {"name": "r²SCAN+rVV10", "program": "dft"}, "notes": ["A learned potential took the relaxation's first steps, and DFT finished it. No distortion of lower symmetry was looked for, except any that an order of spins or orbitals brings, so the crystal may be unstable against one.", "The hull is built from a list of measured and predicted phases of these elements, in the same method. Most of those were relaxed by a learned potential and then loosely by DFT, which in a few left the potential's cell as it was.", "In our tests the cohesive energies of 22 transition metals missed by 0.4 eV per atom on average, and a compound carries its elements' errors in proportion.", "A label such as Br1 counts that element's sites, in the structure's order.", "The formation energy is relative to fcc Ag, hcp Mg and solid Br₂.", "Our list of phases has no other structure of this formula, so none was compared.", "r²SCAN+rVV10 puts Cu's and Ag's filled d levels too high, so such a compound's gap is typically 1 to 2 eV too narrow, and can close."], "structure": {"cell": {"a": 11.424}, "sites": [["Ag", "24d", 0, 0.25, 0.25], ["Mg", "4a", 0, 0, 0], ["Br", "8c", 0.25, 0.25, 0.25], ["Br", "24e", 0.2369, 0, 0]], "relaxed_in": "r²SCAN+rVV10", "before_relaxation": {"source": "a calculated one, made by putting other elements into a structure from the Materials Project or the Crystallography Open Database and relaxing it with the learned potential PET-OMat", "space_group": "Fm-3m", "cell": {"a": 11.64}, "sites": [["Ag", "24d", 0, 0.25, 0.25], ["Mg", "4a", 0, 0, 0], ["Br", "8c", 0.25, 0.25, 0.25], ["Br", "24e", 0.2339, 0, 0]]}}, "values": {"formation_energy_eV_per_atom": -0.679, "energy_above_hull_meV_per_atom": 11, "cohesive_energy_eV_per_atom": 2.86, "band_gap_eV": 1.41, "gap_is_direct": true, "least_direct_gap_eV": 1.41, "density_g_per_cm3": 5.84, "volume_Å3_per_atom": 24.85, "magnetic_order": "none", "dimensions_of_bonding": 3, "is_polar": false, "nearest_neighbours_Å": {"Mg–Br": 2.71, "Ag–Br": 2.86}, "neighbours": {"Ag": "6 Br at 2.86 Å [AgBr₆ octahedron, angles 84 to 96°]", "Mg": "6 Br at 2.71 Å [MgBr₆ octahedron]", "Br1": "6 Ag at 2.86 Å", "Br2": "1 Mg at 2.71 Å and 4 Ag at 2.86 Å"}, "lowest_mixture_of_other_formulas": [{"formula": "AgBr", "space_group": "Fm-3m", "share_of_atoms": 0.8, "formation_energy_eV_per_atom": -0.436, "structure_is_from": "the Materials Project"}, {"formula": "MgBr2", "space_group": "P-3m1", "share_of_atoms": 0.2, "formation_energy_eV_per_atom": -1.71, "structure_is_from": "the Materials Project"}], "energy_above_that_mixture_meV_per_atom": 11}, "notes_on_the_results": {"notes": ["Through its 6 Br, Ag shares edges with 8 Ag and 2 Mg, and corners with 6 Ag (Ag–Br–Ag 174 to 180°). Through its 6 Br, Mg shares edges with 12 Ag.", "No moments survive from a start with parallel spins.", "The band gap is direct, at Γ."], "on_the_method": {"known_error": "On compounds with a large volume per atom in our tests, it missed measured formation enthalpies by 0.06 eV per atom and volumes by 1.7% on average. Its competing phases and elements may have used any of our builds. Put on one zero, their energies agreed within 0.13 meV per atom in nine of ten, but about one magnetic run in fifty ended in another state."}}, "run_times": {"relaxation_and_ground_state": ["The learned potential PET-MAD, first guess at the structure, which DFT may not use (15 atoms): 10 s on 4 vCPUs (AMD EPYC).", "r²SCAN+rVV10 single point, 2 runs (15 atoms): 8 s (5×5×5 k-mesh) and 13 s (3×3×3 k-mesh, spin-polarised) on 4 vCPUs (Intel Xeon).", "r²SCAN+rVV10 relaxation (15 atoms, 3×3×3 k-mesh, 5 steps): 12 s on 4 vCPUs (Intel Xeon).", "r²SCAN+rVV10 single point with band energies, 2 runs (15 atoms, 3×3×3 k-mesh): 6 s (bands at 2 k-points) and 10 s (bands at 22 k-points) on 4 vCPUs (Intel Xeon).", "Together these used 3.9 vCPU-minutes."]}}